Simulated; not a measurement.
{"formula": "Sr2NiWO6", "space_group": "I4/m", "property": "orbital make-up of the electronic states", "method": {"name": "r²SCAN+U (U = 2.4 eV on Ni and 3 eV on W), with Löwdin's projections of the states", "program": "our DFT code", "known_error": "In our tests on eleven compounds of Cr to Ni, VASP's U, which acts on other orbitals than our DFT code's, gave the d states 1 to 9 points more of the valence edge, in one made the lowest empty state another band's, and moved the d states' centre up by up to 0.4 eV and the anion's p down by up to 0.6 in the five where those were compared, while another choice of orbitals often changes a share by 10 to 60% of itself."}, "notes": ["Our DFT code projects the states on free atoms' orbitals, made orthogonal by Löwdin's method, and our own script averages over energy, so counts and shares are approximate.", "A shell's centre is the mean energy of the middle 80% of its filled states, over all its element's atoms, and its marks are the means around their 10% and 90% points. Its count includes its share of the bonds, so a formally empty shell has one too.", "What a shell has below the lowest energy that is counted, as in the 2s bands of N, O and F, is left out, so its count can be short.", "Energies are from the valence-band top, and states are counted down to −12 eV. A shell may have gaps between its marks, so its centre is a mean and needn't be a level. Weight in a distant band can pull a mark far out, and the centre too.", "The U lowers the filled states of the shell that it acts on and raises the empty ones, so these figures depend on its size.", "The shares of the highest filled and the lowest empty state are means over any states that are degenerate with them. Those within 0.3 eV can differ, since a flatter band nearby can outweigh that state.", "The rest of the states lies in shells that aren't named, such as most elements' outer s, or in no orbital, as between the atoms. Most metals' empty p shells aren't projected on, so their neighbours' counts and shares take in part of that weight.", "The empty d shell of Sr is projected on for the shares, and not for the counts.", "The d shell of Sr is wide enough to take in part of the neighbours' states, so its weight in the filled states can be too high.", "These states are calculated without spin–orbit coupling, which would split W 5d.", "The remaining notes are on the crystal's structure and ground state.", "In our tests on oxides of divalent Mn or Ni, the gap in r²SCAN with a U was mostly too narrow, by up to 1.8 eV.", "r²SCAN+U can choose the wrong magnetic order, or give one to a crystal that really has none."], "structure": {"cell": {"a": 5.555, "c": 7.968}, "sites": [["Sr", "4d", 0, 0.5, 0.25], ["Ni", "2a", 0, 0, 0], ["W", "2b", 0, 0, 0.5], ["O", "4e", 0, 0, 0.2591], ["O", "8h", 0.222, 0.2962, 0]], "relaxed_in": "r²SCAN+U (U = 2.4 eV on Ni and 3 eV on W)", "starting_structure": "a measured one from the Crystallography Open Database"}, "values": {"filled_shells": {"Ni 3d": {"electrons_per_atom": 8.2, "centre_eV": -2.37, "lower_mark_eV": -5.0, "upper_mark_eV": -0.4}, "W 5d": {"electrons_per_atom": 3.0, "centre_eV": -4.41, "lower_mark_eV": -5.5, "upper_mark_eV": -2.8}, "O 2p": {"electrons_per_atom": 5.1, "centre_eV": -2.4, "lower_mark_eV": -5.0, "upper_mark_eV": -0.5}}, "shares_within_0.3_eV_of_the_valence_band_top_percent": {"O 2p": 71, "Ni 3d": 24, "Sr 4d": 1, "W 5d": 1, "the rest": 3}, "shares_within_0.3_eV_of_the_conduction_band_bottom_percent": {"W 5d": 61, "O 2p": 24, "Sr 4d": 6, "Ni 3d": 4, "the rest": 5}, "shares_of_the_highest_filled_state_percent": {"O 2p": 66, "Ni 3d": 31, "Sr 4d": 1, "the rest": 2}, "shares_of_the_lowest_empty_state_percent": {"W 5d": 61, "O 2p": 17, "Ni 3d": 10, "Sr 4d": 9, "the rest": 3}}, "ground_state": {"method": "r²SCAN+U", "program": "our DFT code", "energy_above_hull_meV_per_atom": 0, "magnetic_order": "antiferromagnetic"}, "run_times": {"this_property": ["Our DFT code, r²SCAN+U single point with density of states, 2 runs (20 atoms, 108 k-points, 864-point k-mesh for the density of states, spin-polarised): 2.5 to 7.8 min each on 16 vCPUs (AMD EPYC).", "Of these, the runs added for the analysis of the shells used 41 vCPU-minutes.", "Of these, the runs added for the analysis of the band edges used 2.1 vCPU-hours."]}}